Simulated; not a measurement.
{"formula": "YbTc2O8", "space_group": "P-3m1", "property": "optical response and colour of a metal", "method": {"name": "r²SCAN+rVV10", "program": "dft", "known_error": "In our tests on 21 metals, its reflectance near 633 nm missed the measured one by 4 percentage points in the median, but by 19 to 28 in copper, TiN and AuAl₂, and in an earlier test by 38 in VN."}, "notes": ["The spectrum is that of independent particles, without local fields or spin–orbit coupling. The free electrons' damping isn't calculated, but taken as 0.1 eV. The transitions between bands are smeared by 0.1 eV, and their lifetimes, which would smooth peaks and dips, are left out.", "A reflectance is a flat surface's at normal incidence, and the colour is that of its mirror reflection in daylight. They and ε are means over polarisations. The film is free-standing and has that mean ε, and the sunlight is AM1.5G. The sphere is far smaller than the wavelength, and a value for a range is a mean over photon energy. The dip is the lowest clear local minimum from 390 to 750 nm, and its place is only rough.", "These are the figures of the magnetic order that is given, and can change much with that order. The plasma energy and colour can be far off if the moments are false. Correlation, which makes the electrons of a narrow f band heavier, is left out, so the real plasma energies are probably lower. Local fields would change ε most for light polarised perpendicular to its layers. r²SCAN+rVV10 misplaces the f levels of Yb, so the transitions from or to them are unreliable.", "The lowest plasmon is taken as the first energy at which ε₁ rises through zero with an ε₂ under 2, or under 5 if that zero is sharp. The strongest peak of energy loss can lie far higher. Over 8 eV ε₁ often grazes zero, so the plasmon can be many eV wide, and another zero could have counted. Its energy hasn't been tested against measurement.", "The remaining notes are on the crystal's structure and ground state.", "r²SCAN binds trivalent Yb too weakly, by about 0.6 eV for each Yb atom beyond its usual error, and divalent YbCl₂ by 0.4, in our tests against measurement. It also puts Yb's filled 4f levels too high, which narrows the gap of a compound of divalent Yb or closes it.", "r²SCAN+rVV10 can give a metal moments that are too large, or that the real one lacks, and can choose the wrong order."], "caution": "The crystal's structure or ground state is in some doubt; see the notes after the results.", "values": {"unscreened_plasma_energy_of_free_electrons_eV": 0.66, "least_unscreened_plasma_energy_over_polarisations_eV": 0.56, "polarisation_of_plasmon_and_onset": "across c", "lowest_plasmon_eV": 8.85, "interband_onset_eV": null, "reflectance_percent": {"450 nm": 18, "550 nm": 13, "633 nm": 11, "650 nm": 10}, "permittivity_at_633_nm": {"ε1": 3.9, "ε2": 0.62}, "dip_in_reflectance": {"wavelength_nm": 670, "reflectance_percent": 9}, "interband_ε2": {"0.5 eV": 7.9, "0.75 eV": 3.7, "1 eV": 3.8, "1.25 eV": 2.7, "1.5 eV": 2.0, "2 eV": 0.6, "3 eV": 1.6, "5 eV": 3.6}, "colour_CIELAB": {"L*": 44, "a*": -1, "b*": -9, "C*": 9}, "sunlight_absorbed_by_an_opaque_piece_percent": 84, "daylight_through_a_10_nm_film_percent": 91, "width_of_hyperbolic_range_eV": 0.0, "absorption_of_a_small_sphere_in_water_um2_per_um3": {"400 to 700 nm": 3.4, "700 to 1350 nm": 6.6}, "mean_interband_ε2_from_800_to_2500_nm": 3.7}, "structure": {"cell": {"a": 6.162, "c": 4.964}, "sites": [["Yb", "1a", 0, 0, 0], ["Tc", "2d", "1/3", "2/3", 0.3467], ["O", "2d", "1/3", "2/3", 0.6878], ["O", "6i", 0.1786, 0.8214, 0.2407]], "relaxed_in": "r²SCAN+rVV10", "starting_structure": "a calculated one from the Open Quantum Materials Database"}, "ground_state": {"method": "r²SCAN+rVV10", "program": "dft", "energy_above_hull_meV_per_atom": 0, "magnetic_order": "ferrimagnetic", "kind_of_order_is_decided_in_this_method": false}, "notes_on_the_results": {"notes": ["The free electrons' plasma energy is 0.66 eV (0.7 across c and 0.6 along c). The plasmon is given for light polarised across c, where the crystal conducts best. That polarisation's ε₁ first rises through zero at 0.43 eV, but with an ε₂ of 13 that is too damped to count as a plasmon. The lowest zero that is sharp, or has little loss, is the plasmon at 8.85 eV. By axis, the lowest plasmons are: none under 8 eV (a zero at 0.43 eV is too damped) across c and 4.91 eV (a zero at 0.46 eV is too damped) along c.", "Up to 8 eV, the mean ε₂ of the transitions between bands has local peaks of 1.7 at 2.9 eV, 10 at 4.5 eV and 4.0 at 6.5 eV. For light polarised across c, the ε₂ of the transitions between bands is already over 1 at 0.3 eV, the lowest energy that is looked at, so no onset is given. But it falls under 1 higher up. Counting only energies below 5 eV, it stays there longest from 1.83 eV, and that stretch ends at 2.58 eV. A clear window, in which it stays under 1 just above the plasmon, is looked for only where the plasmon lies under 5 eV.", "Between 0.5 and 5 eV, a small sphere of it in water absorbs with its most prominent peak at 4.78 eV, where its cross-section for each volume is 73 μm² per μm³ and ε is −1.5 + 3.5i for the polarisation that absorbs most. The sphere's plasmon needs ε₁ near −3.5 and a small ε₂.", "From 4.53 eV to 4.91 eV, ε₁ is negative for one polarisation and positive for another. But to count as hyperbolic it has to be larger in size than ε₂ in both, and no such range is 0.05 eV wide. Within that stretch it comes nearest at 4.61 eV, where ε is 2.2 + 8.5i across c and −2.1 + 8.5i along c.", "The remaining notes are on the crystal's structure and ground state.", "The crystal's relaxation began in space group P-3 with 11 atoms in the primitive cell, and ended within 0.03 Å of the higher symmetry of space group P-3m1.", "The magnetic order is undecided, since the lowest states are too close to rank with confidence.", "With an open 4f shell on Yb, the crystal may really have a gap: in our tests r²SCAN left none in NaYbS₂, to which HSE06 gave 2.2 eV.", "Spin–orbit coupling takes the ground state's density of states at the Fermi level from 0.36 to 0.54 per eV per atom. So large a change may come from a sharp peak, and is then unreliable.", "Spin–orbit coupling takes the ground state's largest spin moment from 0.39 to 0.27 μB."]}, "run_times": {"this_property": ["r²SCAN+rVV10 single point with independent-particle optics (11 atoms, 640 k-points, 66 empty bands, k·p interpolation between the k-points, spin-polarised): 18 min on 16 vCPUs (Intel Xeon)."]}}